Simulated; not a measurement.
{"title": "F₂ breaking the Si–Ge back bond of (*Ge)₂(*GeH)SiH, on Si₀.₅Ge₀.₅(100)-(2×1), with one H on each dimer atom, at site 4", "sort": "cleavage of a back bond", "process": "chemical etching, by neutral molecules or atoms in a vacuum, with no ions, light or solvent", "equation": "(*Ge)₂(*GeH)SiH + F₂(g) → (*Ge)(*GeH)SiHF + *GeF", "notation": "A star marks an atom that is bound to the rest of the solid, a dot a dangling bond, and (g) one molecule or atom in the gas.", "surface": "Si₀.₅Ge₀.₅(100)-(2×1), with one H on each dimer atom.", "molecules": ["F₂, fluorine"], "series": [{"series": "A molecule breaks one of a surface atom's bonds (the proton's relay: none; the surface: Si₀.₅Ge₀.₅(100)-(2×1), with one H on each dimer atom; the site: 4; the bond: to *Ge (a back bond); the atom's end groups: H; the atom's bonds to the solid: 3)", "what_changes": "the etchant", "here": "F₂"}, {"series": "A molecule breaks one of a surface atom's bonds (the etchant: F₂; the proton's relay: none; the surface: Si₀.₅Ge₀.₅(100)-(2×1), with one H on each dimer atom; the site: 4; the atom's end groups: H; the atom's bonds to the solid: 3; the kind of bond: one to the solid)", "what_changes": "the bond", "here": "to *Ge (a back bond)"}, {"series": "A molecule breaks one of a surface atom's bonds (the etchant: F₂; the proton's relay: none; the atom's end groups: H; the atom's bonds to the solid: 3; the kind of bond: one to the solid)", "what_changes": "the surface and its site, and where an atom has unlike bonds the one that breaks", "here": "Si₀.₅Ge₀.₅(100)-(2×1), with one H on each dimer atom; site 4; (*Ge)₂(*GeH)SiH; bond to *Ge (a back bond)"}], "method": {"slab": "The slab was cut from the bulk crystal, with 7 atomic layers and an H-capped back. The lowest 2 layers and their H are held. For this record DFT relaxed all but the 32 held atoms of the slab's 80 (Ge₂₈Si₂₈H₂₄), in a periodic cell of 11.07 by 11.07 Å at 90° (1.22 nm²) that is 25 Å high. The cell's sides and the held atoms' places were set beforehand, with our DFT code, another plane-wave PAW code.", "dft": "Plane-wave PAW DFT in VASP 6.6.1, with a cutoff of 500 eV, a 2×2 mesh of k-points shifted from Γ by 0.5 and 0.5 of a step, Gaussian smearing of 0.01 eV and a dipole correction. Each gas is one molecule in a box, at the same cutoff. The PAW datasets are VASP's F_GW_new, Ge_GW, Ge_d, H_GW and Si, whose projectors are applied in real space on slabs. Of an element's two, the one with the d shell as valence is for its atoms in the bonds that the search named, those that leave, those bound to N, O or F before the step, and a gas's. Structures were converged on r²SCAN+rVV10's own forces, to 0.03 eV/Å unless a doubt says otherwise, by our optimiser, in which a learned potential only chooses the next point. Each energy is then a single point from a fresh start, with its total moment held at a whole number. Where a closed shell on a slab had orbitals that polarise easily, or a narrow gap, a start with opposed moments was tried too, and a triplet if that won, if the gap was narrow or, in r²SCAN+rVV10, if one atom had filled and empty levels close together. A molecule with a small gap was tried at other total moments. Other methods began from r²SCAN+rVV10's moments, and on a slab kept an open shell's total. The lowest state is given, and that search can miss a lower one. The values in HSE06-D3(BJ), rev-vdW-DF2 and RPBE are such single points on r²SCAN+rVV10's structures, and not those methods' own minima or saddles. RPBE has no dispersion term, so can put a state that dispersion binds, as it does a large adsorbed molecule, far too high. Short launches in RPBE start each run, seed its spins, and print the charges of r²SCAN+rVV10's orbitals, which they then hold still. Their energies and forces, of which VASP can warn, aren't used. HSE06's exact exchange is on VASP's coarser grid (PRECFOCK = Fast), which by an estimate puts about 1% of such cases off by 0.02 to 0.05 eV, or over 10% of a small value.", "search": "Paths were searched with the potential PET-MAD (PET-MAD-S 1.6, learned from r²SCAN without spin), with D3(BJ) added. From 2 choices of reacting atoms it relaxed 80 poses with the bonds half made, tried to climb from 16 of them to saddles, and drove the bonds from 26 other starts, and found 0 paths. A path, or another reaction altogether, may exist. Beside those counts, a second search from 40 new starts, with another learned potential, offered DFT no further path. Paths that begin after some other reaction were refused. That was so for 19 of the first search's tries, so another reaction may come first. Products with no other broken bond were also sought from every side of the bond. A further try sought open lines along which to lead the etchant to the bond, but none looked promising in PET-MAD, so DFT followed none.", "zero_point_terms": "They are harmonic, from the vibrations of 12 atoms at and around the reacting bonds, with all the others held. DFT's are from central differences of 0.03 Å, which soften the turning of an X–H, so that a free H₂'s or HF's reads up to about 200i cm⁻¹. "}, "known_errors": ["Where 17 saddles from the same search were set against experiments, mostly for small molecules on silicon and metals, r²SCAN+rVV10's energy from the gas was off by 0.38 eV on average (70% of their mean size), and too low in 16. Against seven measured activation energies of eliminations from silanes, halodisilanes and germanes in the gas, r²SCAN+rVV10 with zero-point terms was off by 0.18 eV on average (8%), and missed our mark on the changes between like reactions (0.28 eV off, or about 100% of their mean size). On those molecules ωB97M-V (7%) and CCSD(T) (5%) met our marks. The highest step of one atom's removal didn't predict the measured activation energies of eight whole etches of Si and SiO₂, and missed our mark. Three of those, all by halogens or their atoms, had a stage for which no path to a stable product was found, and the other five were off by 0.8 eV on average (about 80%). These checks, and any counts of repeated searches, are from calculations in our DFT code, another code. The quickest 26 of 28 steps that were searched afresh in both codes had the same sort of outcome, though in one a search found only a part of the path. Their r²SCAN+rVV10 barriers and other energies differed by a mean 0.018 eV (under 2%), and by at most 0.05 eV but for two reaction energies (0.13 and 0.28 eV), whose searches probably found different products. The other 2 weren't compared.", "In a random 44 steps with a whole barrier, a harder search from another seed moved that by a mean 0.04 eV (3%), and lowered no highest saddle by over 0.05 eV, but in two it found only a barrier 0.3 or 0.5 eV (5 or 48%) higher. Of eight with a partial or stray path, it lowered one by 1.05 eV (75% of those barriers' mean). Of 11 with no barrier, it gave a saddle in one. ", "Energies are electronic ones, extrapolated to no smearing, with no zero-point, thermal or entropy terms and no spin–orbit coupling. They hold for this slab and coverage, and the slab's size wasn't varied for this case."], "doubts": ["In this step both of the molecule's halves form new bonds. A step in which one atom is taken and the rest escapes as a radical wasn't searched, and may be easier.", "The alloy is one random arrangement, with each layer half Ge and every dimer Si–Ge, whereas Ge gathers at a real face."], "reacting_bonds": {"mechanism_searched": "The reacting Si atom gains F, and the Ge atom from which it parts gains F.", "where_the_product's_search_began": "directly", "bonds_to_form": ["Si53–F81", "Ge45–F82"], "bonds_to_break": ["F81–F82", "Si53–Ge45"]}, "outcome": "No path for this step was found, so the barrier is unknown. The search ended thus: “The search with the potential found no path.” The product is the lowest that a separate search with the potential found, relaxed by DFT. But a freer search for the etchant's first reaction there, which has a record of its own, did find a path on which this bond parts.", "values": [{"quantity": "barrier", "definition": "No path was found.", "eV": null}, {"quantity": "reaction energy", "definition": "The energy of the surface after the step less that of the reactants apart. It's negative where the step releases energy.", "eV": {"r²SCAN+rVV10": -6.36, "HSE06-D3(BJ)": -6.12, "rev-vdW-DF2": -6.07, "RPBE": -5.55}, "agreement": "The slab's 3 methods with dispersion agree on the sign, and span 0.29 eV, or 5% of r²SCAN+rVV10's value. RPBE, without dispersion, has the same sign as r²SCAN+rVV10.", "zero_point_term_to_add_eV": {"r²SCAN+rVV10": 0.06}}], "states": {"about": "All of these are r²SCAN+rVV10's, unless a key names another method. An atom's number is its place in the cell, and a bonded neighbour is any atom within about 1.3 times the sum of the covalent radii, which at a saddle can be a mere contact. Energies count from the surface before the step, with any arriving gas far away. Stiff vibrations are the harmonic ones above 1300 cm⁻¹, of the atoms around the reacting bonds alone. A slab's gap and edges are those of the whole thin slab at its k-points, surface states and underside included, so they aren't the material's own. Those points omit Γ, so they can overstate even the slab's gap, and serve only to compare states. Where a molecule has no bound empty level, its LUMO is a state of its box. The dipole is the whole cell's, and is positive where its positive end is on top. Bader's charges are left out where their basins were doubtful, and on a slab with covalent bonds between like atoms, where their signs can mislead. Hirshfeld's are on another scale, and are usually several times smaller. ", "in_order": [{"state": "the surface before the step", "is": "a minimum", "lengths_Å": {"Si53–Ge45": 2.39}, "stiff_vibrations_per_cm": [2078, 2085, 2160], "bonded_neighbours_Å": {"Ge45": "Si53 2.39, Si37 2.40, Si40 2.44, Ge52 2.45", "Si53": "H77 1.49, Ge46 2.38, Ge45 2.39, Ge50 2.45"}, "hirshfeld_charges_e": {"Ge45": -0.01, "Si53": 0.08}, "gap_eV": {"r²SCAN+rVV10": 1.68, "HSE06-D3(BJ)": 2.07}, "band_edges_from_the_vacuum_eV": {"r²SCAN+rVV10": {"highest_filled": -5.06, "lowest_empty": -3.38}, "HSE06-D3(BJ)": {"highest_filled": -5.27, "lowest_empty": -3.2}}, "dipole_e_Å": 0.01}, {"state": "the arriving gas", "is": "a molecule of F₂", "lengths_Å": {"F81–F82": 1.4}, "bonded_neighbours_Å": {"F81": "F82 1.40", "F82": "F81 1.40"}, "hirshfeld_charges_e": {"F81": 0.0, "F82": 0.0}, "homo_lumo_gap_eV": {"r²SCAN+rVV10": 4.66, "HSE06-D3(BJ)": 7.13}}, {"state": "the surface after the step", "is": "a minimum", "energy_eV": -6.36, "lengths_Å": {"Si53–F81": 1.6, "Ge45–F82": 1.8, "F81–F82": 2.49, "Si53–Ge45": 3.92}, "stiff_vibrations_per_cm": [2071, 2107, 2115], "bonded_neighbours_Å": {"Ge45": "F82 1.80, Si40 2.40, Si37 2.40, Ge52 2.43", "Si53": "H77 1.50, F81 1.60, Ge50 2.42, Ge46 2.44", "F81": "Si53 1.60", "F82": "Ge45 1.80"}, "hirshfeld_charges_e": {"Ge45": 0.16, "Si53": 0.26, "F81": -0.2, "F82": -0.2}, "gap_eV": {"r²SCAN+rVV10": 1.76, "HSE06-D3(BJ)": 2.16}, "band_edges_from_the_vacuum_eV": {"r²SCAN+rVV10": {"highest_filled": -5.39, "lowest_empty": -3.63}, "HSE06-D3(BJ)": {"highest_filled": -5.62, "lowest_empty": -3.46}}, "dipole_e_Å": -0.19}]}, "structures": {"about": "Positions in Å of the reacting groups and the atoms that hold them, with the vacuum along +z. The minima and saddles are r²SCAN+rVV10's. The slab is periodic in its plane, so two bonded atoms may be printed a cell apart.", "the surface before the step": "Si37 8.28 5.54 12.37; Si40 11.11 2.76 12.59; Ge45 9.64 4.24 13.86; Ge46 12.35 6.98 13.94; Ge50 8.80 7.78 15.14; Ge52 7.78 3.32 15.17; Si53 10.52 6.05 15.15; H77 10.86 5.65 16.54", "the surface after the step": "Si37 8.31 5.57 12.38; Si40 11.12 2.65 12.46; Ge45 9.54 3.97 13.68; Ge46 12.32 7.06 14.13; Ge50 8.66 7.99 15.22; Ge52 7.76 3.30 15.20; Si53 10.72 6.94 15.96; H77 11.22 8.03 16.85; F81 10.54 5.73 16.99; F82 10.78 4.80 14.69"}, "run_times": ["search for the step's paths with the learned potential PET-MAD and D3(BJ), 2 runs (82 atoms): 484 to 6,780 s each on 16 vCPUs (AMD EPYC).", "starts for a second search with the learned potential PET-MAD and D3(BJ), 2 runs (82 atoms): 216 to 286 s each on 8 vCPUs (AMD EPYC).", "searches for saddles and their ends with a learned potential, and not DFT, 2 runs (82 atoms): 112 to 180 s each on one shared H100.", "search for the lowest product with the learned potential PET-MAD and D3(BJ) (82 atoms): 276 s on 16 vCPUs (AMD EPYC).", "r²SCAN+rVV10 relaxation in VASP, with the learned potential PET-MAD choosing the steps, 4 runs (80 to 82 atoms): 257 to 488 s each on 32 vCPUs (AMD EPYC, Intel Xeon).", "r²SCAN+rVV10 single point in VASP, after a rough start in RPBE, 6 runs (80 to 82 atoms): 303 to 6,222 s each on 32 vCPUs (AMD EPYC, Intel Xeon).", "r²SCAN+rVV10 relaxation of a molecule in VASP, with the learned potential PET-MAD choosing the steps (2 atoms): 123 s on 8 vCPUs (AMD EPYC).", "r²SCAN+rVV10 single point of a molecule in VASP, after a rough start in RPBE (2 atoms): 95 s on 8 vCPUs (AMD EPYC).", "rev-vdW-DF2 single point of a molecule in VASP, after a rough start in RPBE (2 atoms): 82 s on 8 vCPUs (AMD EPYC).", "RPBE single point of a molecule in VASP, after a rough start in RPBE (2 atoms): 48 s on 8 vCPUs (AMD EPYC).", "HSE06-D3(BJ) single point of a molecule in VASP, after a rough start in RPBE (2 atoms): 30 s on 8 vCPUs (AMD EPYC).", "rev-vdW-DF2 single point in VASP, after a rough start in RPBE, 3 runs (80 to 82 atoms): 197 to 307 s each on 16 vCPUs (AMD EPYC, Intel Xeon).", "RPBE single point in VASP, after a rough start in RPBE, 3 runs (80 to 82 atoms): 127 to 237 s each on 16 vCPUs (AMD EPYC, Intel Xeon).", "HSE06-D3(BJ) single point in VASP, after a rough start in RPBE, 3 runs (80 to 82 atoms): 544 to 1,344 s each on 32 vCPUs (AMD EPYC, Intel Xeon).", "r²SCAN+rVV10 force constants by finite differences in VASP, 3 runs (80 to 82 atoms): 5,918 to 8,018 s each on 32 vCPUs (AMD EPYC, Intel Xeon).", "r²SCAN+rVV10 force constants by finite differences in VASP (2 atoms): 323 s on 8 vCPUs (AMD EPYC).", "r²SCAN+rVV10 search for saddles and their ends in VASP, with the learned potential PET-MAD choosing the steps (82 atoms): 13,182 s on 32 vCPUs (AMD EPYC).", "search for open lines to the bond with the learned potential PET-MAD and D3(BJ) (82 atoms): 297 s on 16 vCPUs (Intel Xeon).", "search for an intact product with the learned potential PET-MAD and D3(BJ) (82 atoms): 352 s on 16 vCPUs (AMD EPYC)."]}